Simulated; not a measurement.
{"formula": "K2PdCl6", "space_group": "Fm-3m", "property": "electronic permittivity and Born charges", "method": {"name": "HSE06 perturbation theory, with the ions held, on the structure from r²SCAN", "program": "dft", "known_error": "In our tests of HSE06 on 19 crystals without moments, the electronic permittivity was typically 2% from the measured one, and at worst 35% too low."}, "notes": ["The indices and the reflectance, at normal incidence, hold well below the gap and above the vibrations, and the polarisability is by Clausius and Mossotti's relation.", "Tensors have x along a and y in the plane of a and b, and a Born tensor is that of the atom at its site's listed position, with a row for each direction of the field.", "The structure's stability wasn't tested in HSE06.", "The remaining notes are on the crystal's structure and ground state.", "In our tests on compounds of Rh, Ir, Pd, Pt or Au with oxygen or a halogen, the gap in r²SCAN was typically 30 to 50% narrower than HSE06's, which may itself be too wide."], "caution": "Some of these results are doubtful; see the notes after them.", "values": {"electronic_permittivity": 3.39, "refractive_index": 1.84, "principal_refractive_indices": [1.841, 1.841, 1.841], "birefringence": 0.0, "reflectance_below_the_gap": 0.088, "electronic_polarisability_Å3_per_formula_unit": 24.6, "electronic_permittivity_tensor": [[3.39, 0, 0], [0, 3.39, 0], [0, 0, 3.39]], "born_charges_e": [{"site": "K", "mean": 1.24}, {"site": "Pd", "mean": 1.57}, {"site": "Cl", "mean": -0.67, "tensor": [[-1.5, 0, 0], [0, -0.26, 0], [0, 0, -0.26]]}]}, "structure": {"cell": {"a": 9.758}, "sites": [["K", "8c", 0.25, 0.25, 0.25], ["Pd", "4a", 0, 0, 0], ["Cl", "24e", 0.2385, 0, 0]], "relaxed_in": "r²SCAN", "starting_structure": "a measured one from the Crystallography Open Database"}, "ground_state": {"method": "r²SCAN", "program": "dft", "energy_above_hull_meV_per_atom": 0, "magnetic_order": "none"}, "notes_on_the_results": {"notes": ["Where the gap without exact exchange is narrow or closed, as it is here, HSE06's electronic permittivity can be far off."]}, "run_times": {"this_property": ["HSE06 single point (9 atoms, 4×4×4 k-mesh): 13 s on 16 vCPUs (AMD EPYC).", "HSE06 DFPT permittivity and Born charges with their ground state (9 atoms, 4×4×4 k-mesh, further k-points of its own for the field's response): 35 s on 32 vCPUs (AMD EPYC).", "Together these used 22 vCPU-minutes."]}}